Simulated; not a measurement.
{"series": "Ions by the loss of H from MH3(NH2), in the gas", "what_changes": "the central atom, M", "about": "These values are gathered from the members' own records, and the series may have further members that aren't given here. A pair of members is compared in the methods that have both. The methods disagree on it if two put it in opposite orders, each by more than any stated margin, and it's otherwise too close to tell if one is within that margin. Signs are counted likewise. A percentage is null where the mean size is within the margin. Agreement between methods doesn't show that they're right.", "quantities": [{"quantity": "the threshold at 0 K of dissociative attachment, with the electron on what is lost, in eV", "methods_and_checks": ["A threshold is the least energy that an electron has to bring for the parts at rest, with no barrier or resonance calculated, and a negative one means that the step gives out energy. Single points in PySCF, in a triple-zeta basis with diffuse functions (quadruple zeta for CCSD(T)), on ωB97X-D3(BJ) structures, with a shared spin–orbit shift and, unless the value is vertical, zero-point energy. A member may never have been made. Each ion has the lowest form that any start reached. Other isomers weren't searched for, and may lie lower. Thresholds of attachment aren't checked against measurements."], "members": [{"member": "e⁻ + SiH3(NH2) → SiH2(NH2) + H⁻", "ωB97M-V": 3.1, "PBE0-D3(BJ)": 3.05, "r²SCAN-D4": 2.95, "B2GP-PLYP-D3(BJ)": 3.25, "CCSD(T)": 3.14}, {"member": "e⁻ + GeH3(NH2) → GeH2(NH2) + H⁻", "ωB97M-V": 2.64, "PBE0-D3(BJ)": 2.7, "r²SCAN-D4": 2.6, "B2GP-PLYP-D3(BJ)": 2.86, "CCSD(T)": 2.76}, {"member": "e⁻ + SnH3(NH2) → SnH2(NH2) + H⁻", "ωB97M-V": 2.32, "PBE0-D3(BJ)": 2.36, "r²SCAN-D4": 2.24, "B2GP-PLYP-D3(BJ)": 2.49, "CCSD(T)": 2.39}], "agreement": {"margin": 0.05, "all methods": {"on_each_member's_sign": {"agree": 3, "disagree": 0}, "on_each_pair's_order": {"agree": 3, "disagree": 0}}, "PBE0-D3(BJ) against ωB97M-V": {"on_each_member's_sign": {"agree": 3, "disagree": 0}, "on_each_pair's_order": {"agree": 3, "disagree": 0}, "mean_difference": 0.0167, "mean_absolute_difference_as_percent_of_the_mean_size": 1.9, "mean_absolute_difference_in_changes_between_members_as_percent_of_their_mean_size": 14.1}, "r²SCAN-D4 against ωB97M-V": {"on_each_member's_sign": {"agree": 3, "disagree": 0}, "on_each_pair's_order": {"agree": 3, "disagree": 0}, "mean_difference": -0.09, "mean_absolute_difference_as_percent_of_the_mean_size": 3.3, "mean_absolute_difference_in_changes_between_members_as_percent_of_their_mean_size": 14.1}, "B2GP-PLYP-D3(BJ) against ωB97M-V": {"on_each_member's_sign": {"agree": 3, "disagree": 0}, "on_each_pair's_order": {"agree": 3, "disagree": 0}, "mean_difference": 0.18, "mean_absolute_difference_as_percent_of_the_mean_size": 6.7, "mean_absolute_difference_in_changes_between_members_as_percent_of_their_mean_size": 9.0}, "CCSD(T) against ωB97M-V": {"on_each_member's_sign": {"agree": 3, "disagree": 0}, "on_each_pair's_order": {"agree": 3, "disagree": 0}, "mean_difference": 0.0767, "mean_absolute_difference_as_percent_of_the_mean_size": 2.9, "mean_absolute_difference_in_changes_between_members_as_percent_of_their_mean_size": 10.3}}}, {"quantity": "the threshold at 0 K of dissociative ionisation, in eV", "methods_and_checks": ["A threshold is the least energy that an electron has to bring for the parts at rest, with no barrier or resonance calculated, and a negative one means that the step gives out energy. Single points in PySCF, in a triple-zeta basis with diffuse functions (quadruple zeta for CCSD(T)), on ωB97X-D3(BJ) structures, with a shared spin–orbit shift and, unless the value is vertical, zero-point energy. A member may never have been made. Each ion has the lowest form that any start reached. Other isomers weren't searched for, and may lie lower. The check that follows covers only the members that are marked as within it. On 16 measured thresholds of dissociative ionisation (of halomethanes, three hydrides and three carbonyls), ωB97M-V is off by a mean of 0.25 eV (2.1%), which passes the limit of 3% that was set beforehand, as do its trends."], "members": [{"member": "e⁻ + SiH3(NH2) → SiH2(NH2)⁺ + H + 2 e⁻", "ωB97M-V": 10.44, "PBE0-D3(BJ)": 10.43, "r²SCAN-D4": 10.48, "B2GP-PLYP-D3(BJ)": 10.39, "CCSD(T)": 10.52}, {"member": "e⁻ + GeH3(NH2) → GeH2(NH2)⁺ + H + 2 e⁻", "ωB97M-V": 10.21, "PBE0-D3(BJ)": 10.17, "r²SCAN-D4": 10.25, "B2GP-PLYP-D3(BJ)": 10.15, "CCSD(T)": 10.28}, {"member": "e⁻ + SnH3(NH2) → SnH2(NH2)⁺ + H + 2 e⁻", "ωB97M-V": 9.99, "PBE0-D3(BJ)": 9.9, "r²SCAN-D4": 9.97, "B2GP-PLYP-D3(BJ)": 9.88, "CCSD(T)": 10.02}], "agreement": {"margin": 0.05, "all methods": {"on_each_member's_sign": {"agree": 3, "disagree": 0}, "on_each_pair's_order": {"agree": 3, "disagree": 0}}, "PBE0-D3(BJ) against ωB97M-V": {"on_each_member's_sign": {"agree": 3, "disagree": 0}, "on_each_pair's_order": {"agree": 3, "disagree": 0}, "mean_difference": -0.0467, "mean_absolute_difference_as_percent_of_the_mean_size": 0.5, "mean_absolute_difference_in_changes_between_members_as_percent_of_their_mean_size": 17.8}, "r²SCAN-D4 against ωB97M-V": {"on_each_member's_sign": {"agree": 3, "disagree": 0}, "on_each_pair's_order": {"agree": 3, "disagree": 0}, "mean_difference": 0.02, "mean_absolute_difference_as_percent_of_the_mean_size": 0.3, "mean_absolute_difference_in_changes_between_members_as_percent_of_their_mean_size": 13.3}, "B2GP-PLYP-D3(BJ) against ωB97M-V": {"on_each_member's_sign": {"agree": 3, "disagree": 0}, "on_each_pair's_order": {"agree": 3, "disagree": 0}, "mean_difference": -0.0733, "mean_absolute_difference_as_percent_of_the_mean_size": 0.7, "mean_absolute_difference_in_changes_between_members_as_percent_of_their_mean_size": 13.3}, "CCSD(T) against ωB97M-V": {"on_each_member's_sign": {"agree": 3, "disagree": 0}, "on_each_pair's_order": {"agree": 3, "disagree": 0}, "mean_difference": 0.06, "mean_absolute_difference_as_percent_of_the_mean_size": 0.6, "mean_absolute_difference_in_changes_between_members_as_percent_of_their_mean_size": 11.1}}}, {"quantity": "the threshold at 0 K of dissociative attachment, with the electron on what remains, in eV", "methods_and_checks": ["A threshold is the least energy that an electron has to bring for the parts at rest, with no barrier or resonance calculated, and a negative one means that the step gives out energy. Single points in PySCF, in a triple-zeta basis with diffuse functions (quadruple zeta for CCSD(T)), on ωB97X-D3(BJ) structures, with a shared spin–orbit shift and, unless the value is vertical, zero-point energy. A member may never have been made. Each ion has the lowest form that any start reached. Other isomers weren't searched for, and may lie lower. Thresholds of attachment aren't checked against measurements."], "members": [{"member": "e⁻ + SiH3(NH2) → SiH2(NH2)⁻ + H", "ωB97M-V": 2.83, "PBE0-D3(BJ)": 2.77, "r²SCAN-D4": 2.83, "B2GP-PLYP-D3(BJ)": 2.92, "CCSD(T)": 2.87}, {"member": "e⁻ + GeH3(NH2) → GeH2(NH2)⁻ + H", "ωB97M-V": 2.0, "PBE0-D3(BJ)": 1.98, "r²SCAN-D4": 1.98, "B2GP-PLYP-D3(BJ)": 2.06, "CCSD(T)": 2.07}, {"member": "e⁻ + SnH3(NH2) → SnH2(NH2)⁻ + H", "ωB97M-V": 1.31, "PBE0-D3(BJ)": 1.25, "r²SCAN-D4": 1.23, "B2GP-PLYP-D3(BJ)": 1.26, "CCSD(T)": 1.3}], "agreement": {"margin": 0.05, "all methods": {"on_each_member's_sign": {"agree": 3, "disagree": 0}, "on_each_pair's_order": {"agree": 3, "disagree": 0}}, "PBE0-D3(BJ) against ωB97M-V": {"on_each_member's_sign": {"agree": 3, "disagree": 0}, "on_each_pair's_order": {"agree": 3, "disagree": 0}, "mean_difference": -0.0467, "mean_absolute_difference_as_percent_of_the_mean_size": 2.3, "mean_absolute_difference_in_changes_between_members_as_percent_of_their_mean_size": 2.6}, "r²SCAN-D4 against ωB97M-V": {"on_each_member's_sign": {"agree": 3, "disagree": 0}, "on_each_pair's_order": {"agree": 3, "disagree": 0}, "mean_difference": -0.0333, "mean_absolute_difference_as_percent_of_the_mean_size": 1.6, "mean_absolute_difference_in_changes_between_members_as_percent_of_their_mean_size": 5.3}, "B2GP-PLYP-D3(BJ) against ωB97M-V": {"on_each_member's_sign": {"agree": 3, "disagree": 0}, "on_each_pair's_order": {"agree": 3, "disagree": 0}, "mean_difference": 0.0333, "mean_absolute_difference_as_percent_of_the_mean_size": 3.3, "mean_absolute_difference_in_changes_between_members_as_percent_of_their_mean_size": 9.2}, "CCSD(T) against ωB97M-V": {"on_each_member's_sign": {"agree": 3, "disagree": 0}, "on_each_pair's_order": {"agree": 3, "disagree": 0}, "mean_difference": 0.0333, "mean_absolute_difference_as_percent_of_the_mean_size": 2.0, "mean_absolute_difference_in_changes_between_members_as_percent_of_their_mean_size": 5.3}}}]}